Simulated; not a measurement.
{"material": "amorphous SiO₂/largely crystalline HfO₂ with an oxide layer of 75% Ga and 25% Ge", "family": "dipole layers between amorphous silica and largely crystalline hafnia", "design": {"dopant": "Ge", "codopant": "Ga", "share": 75}, "added_cations_1e14_per_cm2": {"Ga": 5.44, "Ge": 1.81}, "method": "Learned potentials made this structure. NEP89 quenched the two films, and PET-MAD relaxed them, and then, with every mass set to 25 u, melted the middle of the stack at 5000 K, held it at 3200 K for 4.5 ps, cooled it to 1400 K in 9 ps and then to 100 K, and relaxed it. r²SCAN at 500 eV (PAW, Γ point, dipole correction) then relaxed it for up to 12 steps, towards 0.12 eV/Å. Atoms tagged 0 stayed where the potentials put them, and those tagged 2 moved as one body. The undoped stacks' and crystalline oxides' values were calculated beforehand in the DFT code, with the same PAW files. A threshold shift is the vacuum step of a blank, which is the same stack with a layer of HfO₂, less this stack's.", "check_against_measurements": "This method missed its check: for six elements, differences between mean shifts were 0.32 V off, where 0.25 was allowed and predicting no change gives 0.44. That supports a large change's direction, and not its size. The other quantities are unchecked. No measured shift was compared for Ga. No measured shift was compared for Ge.", "limits": "There is no silicon channel, gate metal or fixed charge, and the layer was put at the interface by hand. The potentials have no explicit long-range electrostatics. PET-MAD's energies favour large dipoles more than r²SCAN's do, so it probably exaggerates differences between layers. The slab's free faces can set its gap. The melt's height is fixed by an assumed volume for each oxide, which the added thickness mostly repeats.", "note": "This is one small glass. Its step scatters from glass to glass by 0.6 to 1.2 V, depending on the layer, so only the mean of many is a prediction. A state's shares are as the DFT code divides it among the atoms, and another division would give other shares.", "zero_of_the_shifts": "The blank only adds HfO₂ to HfO₂, which should shift nothing, yet its vacuum step lies 0.26 ± 0.05 V from that of the stack with no layer, for an unknown cause. So the zero of these shifts is unsure by about that much, and those from the blank were mostly more negative than the measured ones.", "threshold_shift_of_all_cells_V": {"mean": 0.175, "standard_error": 0.072, "cells": 128, "mean_from_the_stack_with_no_layer": 0.44}, "r2SCAN": {"vacuum_step_hafnia_less_silica_eV": -1.208, "slab_gap_eV": 3.613, "highest_filled_state_shares": {"O": 0.96, "Si": 0.0, "Hf": 0.04, "Ga": 0.0, "Ge": 0.0}, "lowest_empty_state_shares": {"O": 0.59, "Si": 0.03, "Hf": 0.08, "Ga": 0.19, "Ge": 0.11}, "threshold_shift_V": 0.441, "largest_force_left_eV_per_angstrom": 0.116, "dopants": {"Ga": {"effective_coordination_number": 3.93, "oxygen_bond_angstrom": 1.847, "share_of_its_oxygens_on_Si": 0.32, "share_of_its_oxygens_on_Hf": 0.63}, "Ge": {"effective_coordination_number": 3.97, "oxygen_bond_angstrom": 1.764, "share_of_its_oxygens_on_Si": 0.38, "share_of_its_oxygens_on_Hf": 0.75}}, "Si_O_Si_bridges": 40, "oxygens_on_one_Si": 16, "O_O_bonds": 0}, "structure_from_the_learned_potentials": {"cell_angstrom": [10.5, 10.5, 29.0], "elements": "O Si Si O O Si Si O O Si O O O O O O Si Si O O O O O Si O O O O O Si O O Si Si Si O O O O O Si O Si O O Si O Si O O O O O O Si Si Si O Si O Si O O O O O Si Si Si O O O O O Hf O O O O O Hf O Hf O Hf O O O O Hf O O O O O Hf O Hf Hf O Hf O O Hf Hf O O O O Hf O O Hf O O Hf Hf O Hf Hf O Hf Hf O O O Hf O O O O Hf O Hf O O Hf Hf O O O O O O Ga Ge Ge O O Ga O O O Ga Ga O O Ga O O O O Ga O O", "tags": "100010010110110111110011000011111010011100101100100110011100101100100111222212212121221211222221122221211212112212211212111111212112211222111111111111111111111111111", "positions_angstrom": [[1.969, 5.158, 10.095], [0.858, 0.258, 6.683], [0.683, 7.931, 6.336], [0.767, 7.976, 7.966], [8.008, 3.627, 13.194], [5.648, 7.048, 6.59], [1.409, 3.101, 6.748], [6.042, 7.139, 12.106], [6.904, 7.275, 5.538], [4.512, 7.266, 11.633], [0.396, 8.802, 12.467], [8.52, 2.298, 8.211], [4.281, 0.712, 10.767], [6.252, 10.347, 12.344], [2.857, 6.079, 8.055], [3.516, 6.537, 12.667], [2.54, 3.822, 17.611], [4.874, 2.201, 10.495], [10.276, 6.953, 10.735], [2.051, 8.132, 9.858], [10.346, 3.455, 6.49], [1.143, 9.414, 5.802], [2.02, 1.17, 12.936], [9.929, 8.464, 11.261], [4.306, 6.373, 5.934], [8.108, 4.556, 6.989], [7.948, 8.412, 7.622], [8.141, 2.042, 5.738], [8.335, 8.535, 11.557], [7.513, 2.51, 9.467], [9.698, 4.312, 10.962], [4.288, 8.858, 11.52], [7.589, 7.388, 12.464], [8.178, 8.204, 6.002], [5.316, 9.974, 10.982], [1.36, 10.481, 8.206], [1.685, 6.778, 5.808], [1.566, 2.706, 10.912], [6.192, 9.489, 9.649], [1.234, 6.509, 14.554], [8.206, 0.493, 6.291], [6.148, 6.028, 7.738], [9.062, 3.179, 11.95], [6.993, 0.261, 7.386], [2.055, 3.833, 13.31], [3.961, 8.313, 15.284], [1.627, 2.932, 8.336], [8.802, 3.104, 6.814], [10.21, 9.523, 10.055], [5.395, 8.51, 7.319], [6.852, 3.969, 9.24], [8.248, 2.252, 10.904], [4.164, 6.629, 10.194], [9.749, 0.4, 6.806], [2.838, 5.842, 6.461], [2.242, 3.567, 9.734], [9.161, 5.8, 10.664], [8.206, 5.985, 11.952], [6.639, 9.308, 8.055], [1.596, 1.596, 6.115], [1.403, 2.59, 12.511], [2.412, 4.269, 6.176], [7.976, 7.683, 13.974], [6.133, 1.698, 9.569], [9.667, 7.594, 5.812], [8.064, 9.692, 5.297], [2.653, 6.592, 9.568], [0.899, 9.18, 9.057], [7.376, 5.182, 8.307], [8.439, 5.981, 9.227], [10.274, 2.519, 12.772], [3.836, 3.188, 9.746], [4.54, 6.484, 21.892], [4.21, 8.234, 23.703], [3.062, 9.984, 23.277], [7.019, 4.734, 23.657], [2.77, 4.956, 18.757], [9.463, 8.237, 23.7], [7.062, 9.988, 21.697], [3.731, 0.198, 18.959], [0.398, 1.234, 22.171], [4.88, 4.277, 14.398], [5.655, 4.734, 22.178], [8.642, 4.212, 18.842], [3.065, 2.984, 23.275], [1.767, 4.74, 23.653], [6.534, 2.76, 17.626], [7.068, 6.478, 21.695], [1.136, 9.835, 18.136], [8.429, 5.997, 17.447], [4.538, 2.984, 21.884], [4.536, 9.987, 21.892], [9.789, 6.488, 21.887], [1.766, 1.234, 23.643], [9.462, 4.74, 23.703], [9.762, 10.263, 19.08], [5.482, 8.287, 20.026], [8.318, 6.485, 23.28], [5.653, 1.236, 22.182], [9.46, 1.23, 23.699], [8.316, 2.985, 23.285], [6.6, 2.451, 15.101], [1.812, 2.988, 21.691], [10.275, 3.026, 19.335], [5.535, 4.019, 16.371], [7.068, 2.985, 21.699], [5.364, 8.561, 14.49], [9.788, 2.988, 21.895], [0.388, 1.177, 20.066], [3.14, 5.309, 14.11], [9.782, 9.984, 21.882], [7.021, 8.234, 23.649], [6.365, 9.957, 19.456], [1.812, 9.982, 21.69], [1.817, 6.484, 21.69], [7.023, 3.07, 19.554], [5.144, 6.347, 19.158], [4.207, 1.239, 23.703], [2.383, 9.429, 19.66], [3.064, 6.483, 23.278], [6.009, 1.344, 20.079], [4.138, 0.597, 17.111], [1.472, 6.375, 19.491], [9.18, 2.434, 15.887], [9.432, 0.13, 17.086], [3.1, 7.602, 19.303], [0.403, 4.738, 22.176], [6.102, 0.141, 17.503], [1.769, 8.236, 23.647], [0.412, 4.767, 20.105], [0.575, 8.291, 20.033], [8.316, 9.984, 23.279], [7.019, 1.239, 23.658], [7.757, 1.338, 16.603], [3.891, 9.169, 16.642], [4.209, 4.73, 23.698], [0.402, 8.238, 22.172], [5.651, 8.236, 22.179], [0.429, 6.359, 17.688], [4.889, 5.497, 17.398], [8.612, 1.626, 18.986], [8.147, 9.265, 19.289], [8.673, 7.756, 16.732], [4.671, 0.675, 14.717], [6.102, 3.137, 13.455], [0.778, 5.738, 16.08], [5.994, 10.13, 14.073], [3.798, 2.837, 17.182], [9.712, 5.137, 15.744], [1.082, 8.265, 13.988], [1.175, 3.011, 17.964], [2.21, 0.774, 15.959], [5.359, 2.884, 11.878], [2.87, 0.422, 14.254], [0.666, 10.398, 16.418], [3.684, 6.773, 15.422], [5.724, 4.605, 20.017], [8.638, 8.757, 15.27], [7.318, 4.952, 16.051], [0.005, 9.212, 15.154], [2.163, 4.614, 16.151], [7.504, 10.312, 15.027], [8.536, 3.869, 15.035], [2.763, 9.02, 14.291], [6.96, 6.584, 18.536]]}, "structure_after_r2SCAN": {"cell_angstrom": [10.5, 10.5, 29.0], "elements": "O Si Si O O Si Si O O Si O O O O O O Si Si O O O O O Si O O O O O Si O O Si Si Si O O O O O Si O Si O O Si O Si O O O O O O Si Si Si O Si O Si O O O O O Si Si Si O O O O O Hf O O O O O Hf O Hf O Hf O O O O Hf O O O O O Hf O Hf Hf O Hf O O Hf Hf O O O O Hf O O Hf O O Hf Hf O Hf Hf O Hf Hf O O O Hf O O O O Hf O Hf O O Hf Hf O O O O O O Ga Ge Ge O O Ga O O O Ga Ga O O Ga O O O O Ga O O", "tags": "100010010110110111110011000011111010011100101100100110011100101100100111222212212121221211222221122221211212112212211212111111212112211222111111111111111111111111111", "positions_angstrom": [[1.921, 5.154, 10.087], [0.858, 0.258, 6.683], [0.683, 7.931, 6.336], [0.767, 7.976, 7.966], [7.898, 3.527, 13.155], [5.648, 7.048, 6.59], [1.409, 3.101, 6.748], [5.956, 7.109, 12.1], [6.904, 7.275, 5.538], [4.437, 7.249, 11.616], [0.28, 8.855, 12.438], [8.52, 2.298, 8.211], [4.238, 0.685, 10.689], [6.142, 10.319, 12.349], [2.857, 6.079, 8.055], [3.405, 6.512, 12.613], [2.218, 3.627, 17.462], [4.821, 2.175, 10.415], [10.235, 6.912, 10.8], [2.022, 8.122, 9.87], [10.346, 3.455, 6.49], [1.143, 9.414, 5.802], [1.984, 1.136, 12.869], [9.846, 8.445, 11.225], [4.306, 6.373, 5.934], [8.108, 4.556, 6.989], [7.948, 8.412, 7.622], [8.141, 2.042, 5.738], [8.247, 8.483, 11.489], [7.468, 2.492, 9.432], [9.625, 4.263, 10.99], [4.217, 8.838, 11.489], [7.507, 7.354, 12.427], [8.178, 8.204, 6.002], [5.257, 9.95, 10.958], [1.36, 10.481, 8.206], [1.685, 6.778, 5.808], [1.487, 2.676, 10.863], [6.172, 9.482, 9.645], [1.043, 6.393, 14.454], [8.206, 0.493, 6.291], [6.148, 6.028, 7.738], [8.968, 3.104, 11.933], [6.993, 0.261, 7.386], [1.887, 3.798, 13.226], [3.777, 8.211, 15.217], [1.627, 2.932, 8.336], [8.802, 3.104, 6.814], [10.158, 9.48, 10.005], [5.395, 8.51, 7.319], [6.852, 3.969, 9.24], [8.174, 2.184, 10.867], [4.133, 6.608, 10.172], [9.749, 0.4, 6.806], [2.838, 5.842, 6.461], [2.199, 3.564, 9.732], [9.116, 5.761, 10.687], [8.109, 5.942, 11.928], [6.639, 9.308, 8.055], [1.596, 1.596, 6.115], [1.293, 2.519, 12.452], [2.412, 4.269, 6.176], [7.883, 7.665, 13.929], [6.071, 1.708, 9.466], [9.667, 7.594, 5.812], [8.064, 9.692, 5.297], [2.62, 6.581, 9.563], [0.899, 9.18, 9.057], [7.376, 5.182, 8.307], [8.447, 5.971, 9.225], [10.174, 2.394, 12.725], [3.789, 3.193, 9.716], [4.14, 6.224, 21.762], [3.81, 7.973, 23.573], [2.661, 9.724, 23.147], [6.618, 4.474, 23.527], [2.437, 4.735, 18.634], [9.063, 7.976, 23.57], [6.661, 9.727, 21.567], [3.435, -0.008, 18.882], [-0.003, 0.974, 22.04], [4.673, 4.157, 14.307], [5.254, 4.473, 22.048], [8.285, 3.952, 18.739], [2.664, 2.723, 23.144], [1.366, 4.479, 23.523], [6.128, 2.514, 17.536], [6.667, 6.218, 21.565], [0.917, 9.595, 18.048], [8.17, 5.815, 17.387], [4.137, 2.724, 21.754], [4.136, 9.726, 21.762], [9.388, 6.227, 21.757], [1.365, 0.974, 23.513], [9.062, 4.479, 23.573], [9.512, 9.899, 18.987], [5.134, 8.064, 19.904], [7.917, 6.224, 23.15], [5.252, 0.976, 22.052], [9.06, 0.97, 23.568], [7.915, 2.725, 23.155], [6.497, 2.381, 15.012], [1.412, 2.728, 21.561], [9.927, 2.776, 19.137], [5.258, 3.853, 16.285], [6.667, 2.724, 21.569], [5.192, 8.476, 14.449], [9.388, 2.728, 21.765], [-0.023, 0.936, 19.931], [2.975, 5.254, 14.014], [9.382, 9.724, 21.752], [6.621, 7.974, 23.519], [6.08, 9.709, 19.358], [1.412, 9.721, 21.56], [1.416, 6.223, 21.56], [6.661, 2.82, 19.448], [4.874, 6.118, 19.066], [3.806, 0.978, 23.573], [2.133, 9.187, 19.578], [2.664, 6.223, 23.148], [5.659, 1.091, 19.967], [3.924, 0.466, 17.069], [1.145, 6.117, 19.372], [8.968, 2.347, 16.06], [9.207, -0.136, 16.996], [2.768, 7.35, 19.228], [0.003, 4.478, 22.046], [5.863, -0.084, 17.424], [1.368, 7.976, 23.517], [0.058, 4.503, 19.959], [0.211, 8.079, 19.888], [7.915, 9.723, 23.149], [6.618, 0.978, 23.528], [7.547, 1.159, 16.645], [3.656, 9.045, 16.581], [3.808, 4.47, 23.568], [0.001, 7.977, 22.042], [5.25, 7.975, 22.048], [0.118, 6.135, 17.566], [4.6, 5.328, 17.296], [8.221, 1.353, 18.8], [7.85, 8.998, 19.21], [8.363, 7.592, 16.706], [4.503, 0.585, 14.716], [5.971, 3.062, 13.386], [0.496, 5.575, 15.928], [5.836, 10.05, 14.064], [3.5, 2.682, 17.054], [9.422, 5.037, 15.552], [0.91, 8.155, 13.917], [0.876, 2.784, 17.816], [1.996, 0.636, 15.898], [5.305, 2.86, 11.788], [2.706, 0.311, 14.214], [0.482, 10.234, 16.368], [3.49, 6.671, 15.361], [5.355, 4.341, 19.902], [8.469, 8.675, 15.307], [7.05, 4.783, 16.047], [-0.153, 9.008, 15.147], [1.882, 4.46, 16.026], [7.336, 10.223, 15.016], [8.265, 3.659, 15.041], [2.598, 8.916, 14.207], [6.701, 6.342, 18.509]]}, "run_times": ["melt and quench of 2 cells with the learned potential PET-MAD, 64 runs (165 atoms): 2,608 to 5,691 s each on 4 vCPUs (AMD EPYC, Intel Xeon).", "r²SCAN relaxation, 128 runs (165 atoms): 103 to 816 s each on 16 vCPUs (AMD EPYC, Intel Xeon).", "HSE06 single point, 4 runs (165 atoms): 396 to 759 s each on 16 vCPUs (AMD EPYC)."]}